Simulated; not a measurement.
{"molecule": "SiH(NMe2)", "what": "The cross section and rate for the ionisation of (dimethylamido)hydridosilicon by electrons, with its polarisability, in the gas", "formula": "C2H7NSi", "ligands": {"NMe2": "dimethylamido"}, "about": "Each species is calculated as one molecule in vacuum, in its lowest form found. Molecules are chosen to fill series, and some have never been made.", "series": ["The ions of MH(NMe2), in the gas", "The ions of Si(NMe2)X, in the gas", "The ions of SiHX, in the gas", "The ions of SiHₙ(NMe2), in the gas", "The ions of SiH₂₋ₙ(NMe2)ₙ, in the gas", "The ions of SiH(NMe2)ₙ, in the gas"], "method": {"structure": "The lowest form found of the neutral, a singlet, from starts that the learned potential OrbMol-v2 proposed. It was relaxed in ωB97X-D3(BJ), in PySCF.", "cross_section": "The binary-encounter-Bethe (BEB) model of Kim and Rudd (Phys. Rev. A 50, 3954), a formula with no fitted constant, on the binding and kinetic energies of Hartree–Fock orbitals from PySCF 2.15.1. Those are in def2-TZVP. The level with the largest share (96%) of the orbital that ωB97X-D3(BJ)'s ion lacks is moved to ωB97M-V's vertical ionisation energy, as is any that lies above that, and the others keep Hartree–Fock's energies, which are often too deep. The rates depend strongly on those levels, so they're rougher than the peak. It's the total over all the ions that a collision gives, but leaves out excitation followed by autoionisation. Orbitals of like energies are listed together. Atoms beyond Ne have that basis uncontracted, and SBKJC core potentials, after Huo and Kim (Chem. Phys. Lett. 319, 576). Ionisation from those cores is left out.", "on_G₀W₀'s_levels": "The same sum, on ωB97X-D3(BJ)'s orbitals in that basis, with their binding energies from PySCF's G₀W₀ (density-fitted, by analytic continuation), and with no level moved. Each estimates a band of the photoelectron spectrum, without spin–orbit coupling, though beyond about 20 eV a real band often breaks up into satellites. Levels that DFT puts deeper than 40 eV only keep DFT's energies, and are marked so. A level's make-up is Löwdin's, in the free atoms' orbitals.", "dipole_and_polarisability": "ωB97M-V without its VV10 term, in PySCF, with all electrons in x2c-TZVPPall and diffuse functions. The polarisability is the electronic part alone, from the dipole in small static fields."}, "checks_against_measurements": ["On 13 measured peak cross sections of main-group molecules (etchants, CO2 and halides of Si, Ga, Ge and Sn), BEB on Hartree–Fock's levels is off by a mean of 1.54 Å² (20.6%), and it misses the limits that were set beforehand (20% in values, 50% in their differences, and 85% of those with the right sign). Its mean signed error is -9.8%, and its largest is 3.71 Å². Its differences between related molecules are 38% off, and 10 of the 11 that are clearly not zero have the right sign. On those 13, BEB on G₀W₀'s levels is off by 22.7%, and misses the limits too. On 7 more (alcohols, oxides of nitrogen and C2H2), which are too few to judge, the two are off by 12.5% and 20.6%, or 16.1% and 19.5% with a rough value for SiMe4.", "The rates, and the cross sections away from the peak, aren't checked.", "On 240 measured photoelectron bands up to 20 eV, of 50 small closed-shell molecules with no metal (matched in order), G₀W₀ is off by a mean of 0.24 eV (1.6%) and at most 1.0 eV, which passes the limit of 3% that was set beforehand. On 58 measured first bands of closed shells, many with heavy atoms, G₀W₀ is off by a mean of 0.15 eV (1.3%) and at most 0.5 eV, which passes the limit of 3% that was set beforehand. Radicals' aren't checked.", "On 16 measured polarisabilities (of hydrides, halides, three metallocenes and OsO4), ωB97M-V is off by a mean of 0.31 Å³ (3.6%), which passes the limit of 6% that was set beforehand, as do its trends. It had no case like this one, so this counts as unchecked."], "vertical_ionisation_energy_eV": {"ωB97M-V": 8.46, "PBE0-D3(BJ)": 8.28, "r²SCAN-D4": 8.16, "B2GP-PLYP-D3(BJ)": 8.32, "CCSD(T)": 8.44}, "Hartree–Fock_orbitals_[binding_eV,kinetic_eV,electrons]": [[8.6, 14.1, 2, "moved to the ionisation energy"], [10.3, 36.9, 2], [13.1, 29.2, 2], [14.2, 33.9, 2], [15.0, 27.7, 2], [15.4, 22.7, 2], [16.8, 33.0, 2], [17.2, 26.1, 2], [18.9, 27.3, 2], [23.6, 36.7, 2], [26.2, 37.1, 2], [32.9, 46.6, 2], [306.3, 435.9, 4], [423.5, 601.9, 2]], "BEB_cross_section_Å²": {"10 eV": 0.476, "12 eV": 1.26, "15 eV": 2.44, "20 eV": 4.94, "30 eV": 8.49, "50 eV": 11.2, "70 eV": 11.6, "100 eV": 11.0, "200 eV": 8.52, "500 eV": 4.9, "1000 eV": 2.94}, "its_peak": {"eV": 68, "Å²": 11.6}, "BEB_rate_coefficient_for_Maxwellian_electrons_m³_per_s": {"kT = 2 eV": {"value": 6.1e-16, "with_the_methods'_highest_and_lowest_ionisation_energies": [6.1e-16, 7.3e-16]}, "kT = 3 eV": {"value": 3.8e-15, "with_the_methods'_highest_and_lowest_ionisation_energies": [3.8e-15, 4.2e-15]}, "kT = 5 eV": {"value": 2e-14, "with_the_methods'_highest_and_lowest_ionisation_energies": [2e-14, 2.1e-14]}, "kT = 10 eV": {"value": 9e-14, "with_the_methods'_highest_and_lowest_ionisation_energies": [9e-14, 9.3e-14]}}, "on_G₀W₀'s_levels": {"G₀W₀_levels_[binding_eV,kinetic_eV,electrons,make-up]": [[8.6, 15.1, 2, "53% Si 3p, 28% Si 3s"], [9.7, 37.1, 2, "62% N 2p"], [12.3, 30.8, 2, "34% H 1s, 26% N 2p"], [13.5, 34.2, 2, "53% C 2p, 32% H 1s"], [14.3, 28.4, 2, "59% C 2p, 38% H 1s"], [14.6, 22.7, 2, "37% C 2p, 35% H 1s"], [15.7, 34.1, 2, "45% C 2p, 29% N 2p"], [16.0, 26.5, 2, "51% C 2p, 24% H 1s"], [17.4, 27.4, 2, "28% N 2p, 28% C 2p"], [21.1, 37.1, 2, "27% H 1s, 23% C 2s"], [23.3, 38.3, 2, "47% C 2s, 31% H 1s"], [28.1, 47.4, 2, "46% N 2s, 23% C 2s"], [280.3, 435.5, 4, "99% C 1s", "DFT's"], [392.5, 601.4, 2, "100% N 1s", "DFT's"]], "BEB_cross_section_Å²": {"10 eV": 0.432, "12 eV": 1.25, "15 eV": 2.64, "20 eV": 5.49, "30 eV": 9.37, "50 eV": 12.2, "70 eV": 12.6, "100 eV": 11.9, "200 eV": 9.18, "500 eV": 5.25, "1000 eV": 3.15}, "its_peak": {"eV": 66, "Å²": 12.6}, "BEB_rate_coefficient_for_Maxwellian_electrons_m³_per_s": {"kT = 2 eV": 6.1e-16, "kT = 3 eV": 3.9e-15, "kT = 5 eV": 2.1e-14, "kT = 10 eV": 9.8e-14}, "agreement": "Its first level, at 8.64 eV, is 2% above ωB97M-V's vertical ionisation energy. Its peak is 9% above that on Hartree–Fock's levels, and its rate at kT = 3 eV is 5% above theirs."}, "in_ωB97M-V": {"dipole_moment_D": 2.07, "mean_polarisability_Å³": 10.3}, "atoms_in_ωB97X-D3(BJ)_Å": "Si 0.000 0.000 0.000; H 0.902 0.617 1.067; C 0.005 -1.709 2.276; N -0.424 -1.369 0.928; C -1.326 -2.370 0.372; H 0.527 -2.673 2.283; H -0.859 -1.792 2.946; H 0.676 -0.942 2.658; H -2.225 -2.469 0.991; H -1.628 -2.084 -0.637; H -0.837 -3.350 0.326", "run_times": ["ωB97X-D3(BJ) relaxations of a neutral species, with its vibrations, and its single points in four functionals and with spin–orbit coupling, and its ions at that structure, its Hartree–Fock orbitals and its dipole in small fields, in PySCF (11 atoms): 384 s on 4 vCPUs (Intel Xeon).", "ωB97X-D3(BJ) single points of a neutral and its cation, with the neutral's Hartree–Fock orbitals and G0W0 levels, in PySCF (11 atoms): 50 s on 4 vCPUs (AMD EPYC)."]}